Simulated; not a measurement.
{"formula": "CrAsTe", "space_group": "P2_13", "property": "dielectric response", "method": {"name": "r²SCAN finite displacements for the vibrations and the Born charges, by forces and Berry phases, and PBEsol+U (U = 2.8 eV on Cr) perturbation theory for the electronic permittivity, at 0 K, in its magnetic order", "program": "dft", "known_error": "In our tests on magnetic insulators, nearly all with a U, PBEsol's electronic permittivity on its own structures was typically 17% above the measured one (17 crystals, whose mean errors ran from 5 to 40%), and in CrN, where it stood in as it does here, both permittivities were about 35% above those of one measured film."}, "notes": ["The indices and the reflectance, at normal incidence, hold well below the gap and above the vibrations, and the polarisability is by Clausius and Mossotti's relation.", "Tensors have x along a and y in the plane of a and b, and a Born tensor is that of the atom at its site's listed position, with a row for each direction of the field.", "The listed frequencies are harmonic, at Γ and transverse, with each degenerate set given once. Stability away from Γ wasn't calculated.", "The static permittivity is for a cell that keeps its shape, so it leaves out any part from a piezoelectric strain.", "The values leave out spin–orbit coupling.", "The remaining notes are on the crystal's structure and ground state.", "r²SCAN can choose the wrong magnetic order, or give one to a crystal that really has none."], "caution": "Some of these results are doubtful; see the notes after them.", "structure": {"cell": {"a": 6.39}, "sites": [["Cr", "4a", 0.2655, 0.2655, 0.2655], ["As", "4a", 0.8689, 0.8689, 0.8689], ["Te", "4a", 0.6325, 0.6325, 0.6325]], "relaxed_in": "r²SCAN", "starting_structure": "a calculated one from the Alexandria database"}, "values": {"static_permittivity": 22.9, "electronic_permittivity": 22.2, "ionic_permittivity": 0.68, "refractive_index": 4.71, "principal_refractive_indices": [4.714, 4.714, 4.714], "birefringence": 0.0, "reflectance_below_the_gap": 0.422, "electronic_polarisability_Å3_per_formula_unit": 13.6, "static_permittivity_tensor": [[22.9, 0, 0], [0, 22.9, 0], [0, 0, 22.9]], "electronic_permittivity_tensor": [[22.2, 0, 0], [0, 22.2, 0], [0, 0, 22.2]], "born_charges_e": [{"site": "Cr", "mean": 0.36, "tensor": [[0.36, -0.5, -0.37], [-0.37, 0.36, -0.5], [-0.5, -0.37, 0.36]]}, {"site": "As", "mean": -0.08, "tensor": [[-0.08, 0.31, 0.63], [0.63, -0.08, 0.31], [0.31, 0.63, -0.08]]}, {"site": "Te", "mean": -0.27, "tensor": [[-0.27, 0.32, 0.55], [0.55, -0.27, 0.32], [0.32, 0.55, -0.27]]}], "infrared_active_frequencies_cm-1": [90, 124, 145, 157, 217, 220, 238, 254], "permittivity_that_each_adds": [0.4, 0.08, 0.0, 0.0, 0.0, 0.09, 0.05, 0.06], "other_optical_frequencies_cm-1": [94, 97, 154, 204, 217, 244], "highest_polar_longitudinal_frequency_cm-1": 254}, "ground_state": {"method": "r²SCAN", "program": "dft", "energy_above_hull_meV_per_atom": 5, "magnetic_order": "ferromagnetic"}, "notes_on_the_results": {"notes": ["Perturbation theory here doesn't take r²SCAN with spin, so the electronic permittivity is PBEsol+U's, on the same structure. HSE06 gave no electronic permittivity. The response to a field didn't converge with the k-points of our usual mesh, and no finer one was run. So PBEsol stood in for HSE06, with a U of 2.8 eV on Cr. In our tests PBEsol+U's value was 8 to 34% above HSE06's in seven magnets, and 81% in one with a narrow gap, so it doesn't compare well with another crystal's in HSE06.", "Of the 0.68 that the ions add to the mean permittivity, 0.40 comes from the vibration at 90 cm⁻¹ (kinetic energy 60% Te, 26% As and 14% Cr), 0.09 from that at 220 cm⁻¹ (64% Cr and 28% As) and 0.08 from that at 124 cm⁻¹ (78% Te and 14% As). The polar vibrations' mean frequency, weighted by what each adds and taken over inverse squares, is 108 cm⁻¹.", "The lowest optical vibration's kinetic energy is 60% Te, 26% As and 14% Cr, and the highest one's 72% Cr and 23% As.", "With so narrow a gap the electronic permittivity can be far off.", "For comparison, the crystal was relaxed again and calculated wholly in PBEsol, with a U of 2.8 eV on Cr. Its volume there is 1.9% smaller. Its gap on the k-mesh is then 0.42 eV. That gives a mean electronic permittivity of 21.62 and a static one of 22.5, with the lowest vibration at 84 cm⁻¹. That relaxation, and any run in PBEsol with phonons or Berry phases, count in this record's times, but not in its values.", "A separate calculation in HSE06, on the structure that is given, and free to go on to a finer k-mesh, gave a mean electronic permittivity of 15.73. HSE06 was usually the nearer to measurement in our tests on magnets, so this record's electronic permittivity and indices may be too high by more than its known error says. But with so narrow a gap HSE06's can be far off too.", "The remaining notes are on the crystal's structure and ground state.", "Without a U, the gap in r²SCAN of a compound with moments on an open d shell can be several times too narrow."]}, "run_times": {"this_property": ["r²SCAN finite-difference Γ-point phonons with their ground state (12 atoms, 5×5×5 k-mesh, spin-polarised): 2.1 min on 16 vCPUs (AMD EPYC).", "r²SCAN single point with Berry-phase polarisation (12 atoms, 6×6×6 k-mesh, spin-polarised): 44 s on 4 vCPUs (AMD EPYC).", "r²SCAN single point with Berry-phase polarisation, 6 runs (12 atoms, 6×6×6 k-mesh, spin-polarised): 40 to 54 s each on 16 vCPUs (AMD EPYC), summing to 4.5 min.", "HSE06 single point (12 atoms, 32 k-points, spin-polarised): 45 s on 16 vCPUs (AMD EPYC).", "HSE06 DFPT permittivity and Born charges with their ground state (12 atoms, 32 k-points, spin-polarised): 17 min on 32 vCPUs (AMD EPYC).", "PBEsol+U single point, 21 runs (12 atoms, spin-polarised): from 6 s (3×3×3 k-mesh, light settings) to 36 s (256 k-points) on 4 vCPUs (AMD EPYC), summing to 5.2 min.", "PBEsol+U search for the lowest filling of the orbitals, 3 runs (12 atoms, 3×3×3 k-mesh, spin-polarised, light settings): 6 to 11 s each on 4 vCPUs (AMD EPYC), summing to 26 s.", "PBEsol+U single point with band energies, 9 runs (12 atoms, spin-polarised): from 19 s (128 k-points, bands at 4 k-points) to 51 s (250 k-points, bands at 37 k-points) on 4 vCPUs (AMD EPYC), summing to 5.0 min.", "PBEsol+U single point with band energies (12 atoms, 250 k-points, bands at 42 k-points, spin-polarised): 18 s on 16 vCPUs (AMD EPYC).", "PBEsol+U DFPT permittivity and Born charges with their ground state (12 atoms, 128 k-points, 250-point k-mesh for the density and further k-points of its own for the field's response, spin-polarised): 1.9 min on 16 vCPUs (AMD EPYC).", "PBEsol+U relaxation (12 atoms, 5×5×5 k-mesh, spin-polarised, 5 steps): 14 s on 16 vCPUs (AMD EPYC).", "PBEsol+U DFPT Γ-point phonons, permittivity and Born charges with their ground state (12 atoms, 250 k-points, further k-points of its own for the field's response, spin-polarised): 3.1 min on 16 vCPUs (AMD EPYC).", "Together these used 13 vCPU-hours."]}}